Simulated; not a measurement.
{"formula": "Hf(P2S6)2", "space_group": "I4_1/a", "property": "dielectric response", "method": {"name": "r²SCAN perturbation theory, at 0 K", "program": "dft", "known_error": "In our tests against measurements, in r²SCAN, electronic permittivities over 5, in transition metals' compounds, were typically 16% too high (12 crystals), and static ones under 20 in those compounds were 13% off (10, mostly measured at room temperature)."}, "notes": ["The indices and the reflectance, at normal incidence, hold well below the gap and above the vibrations, and the polarisability is by Clausius and Mossotti's relation. A single permittivity is a mean over directions, and the single index and the reflectance follow from the mean electronic permittivity. The principal indices are listed lowest first, and the birefringence is their spread.", "Tensors have x along a and y in the plane of a and b, and a Born tensor is that of the atom at its site's listed position, with a row for each direction of the field. An element's sites are numbered in the structure's order.", "The listed frequencies are harmonic, at Γ and transverse, with each degenerate set given once. Stability away from Γ wasn't calculated.", "The values leave out spin–orbit coupling.", "The remaining notes are on the crystal's structure and ground state.", "The gap in r²SCAN is typically 20 to 30% too narrow, by our tests."], "caution": "Some of these results are doubtful; see the notes after them.", "values": {"static_permittivity": 8.1, "electronic_permittivity": 5.45, "ionic_permittivity": 2.64, "refractive_index": 2.34, "principal_refractive_indices": [2.199, 2.199, 2.587], "birefringence": 0.389, "reflectance_below_the_gap": 0.16, "electronic_polarisability_Å3_per_formula_unit": 57.4, "static_permittivity_tensor": [[6.81, 0, 0], [0, 6.81, 0], [0, 0, 10.7]], "electronic_permittivity_tensor": [[4.83, 0, 0], [0, 4.83, 0], [0, 0, 6.69]], "born_charges_e": [{"site": "Hf", "mean": 4.0, "tensor": [[3.55, -0.19, 0], [0.19, 3.55, 0], [0, 0, 4.89]]}, {"site": "P", "mean": 2.7, "tensor": [[1.48, 0.55, 0.03], [0.47, 3.16, -2.16], [0.09, -1.88, 3.47]]}, {"site": "S1", "mean": -1.12, "tensor": [[-0.4, 0.01, -0.11], [0, -1.32, -1.28], [-0.27, -1.16, -1.64]]}, {"site": "S2", "mean": -1.31, "tensor": [[-1.43, 0.42, 0.66], [0.35, -0.87, 0.19], [0.89, 0.07, -1.63]]}, {"site": "S3", "mean": -1.28, "tensor": [[-0.85, -0.2, 0.26], [-0.14, -1.54, -0.73], [0.31, -0.78, -1.43]]}], "infrared_active_frequencies_cm-1": [56, 67, 88, 98, 108, 134, 136, 149, 166, 173, 181, 195, 255, 259, 270, 271, 382, 382, 535, 536, 549, 549, 618, 625], "permittivity_that_each_adds": [0.01, 0.03, 0.16, 0.0, 0.14, 0.07, 0.02, 0.5, 0.08, 0.01, 0.06, 0.0, 0.04, 0.01, 0.3, 0.34, 0.13, 0.14, 0.04, 0.0, 0.24, 0.24, 0.06, 0.0], "other_optical_frequencies_cm-1": [39, 48, 72, 74, 76, 91, 93, 105, 106, 118, 122, 127, 134, 141, 144, 157, 163, 172, 176, 194, 221, 221, 225, 229, 235, 235, 239, 259, 261, 265, 297, 325, 333, 340, 370, 371, 371, 388, 429, 430, 431, 538, 567, 595, 604, 606, 612, 619, 626, 628], "highest_polar_longitudinal_frequency_cm-1": 627}, "structure": {"origin_choice": 2, "cell": {"a": 12.894, "c": 9.678}, "sites": [["Hf", "4a", 0, 0.25, 0.125], ["P", "16f", 0.0063, 0.0696, 0.3786], ["S", "16f", 0.0717, 0.4232, 0.5732], ["S", "16f", 0.0724, 0.3638, 0.9037], ["S", "16f", 0.0881, 0.424, 0.2138]], "relaxed_in": "r²SCAN", "starting_structure": "a guess, made by putting other elements into another crystal's structure, and relaxing or resizing it with learned potentials"}, "ground_state": {"method": "r²SCAN", "program": "dft", "energy_above_hull_meV_per_atom": 7, "magnetic_order": "none"}, "notes_on_the_results": {"notes": ["The k-mesh may be coarse for the vibrations. It wasn't refined further, since a small error in their forces would change the static permittivity by under 4%.", "Of the 2.64 that the ions add to the mean permittivity, 0.50 comes from the vibration at 149 cm⁻¹ (kinetic energy 61% Hf and 32% S), 0.34 from that at 271 cm⁻¹ (86% S and 13% P) and 0.30 from that at 270 cm⁻¹ (88% S and 11% P). The lowest vibration that adds 0.1 or more is at 88 cm⁻¹ (57% S, 24% Hf and 19% P), and adds 0.16. The polar vibrations' mean frequency, weighted by what each adds and taken over inverse squares, is 182 cm⁻¹. That leaves out those under 88 cm⁻¹, which together add only 0.04.", "The lowest optical vibration's kinetic energy is 76% S and 17% Hf, and the highest one's 61% P and 39% S.", "The structure's symmetry forbids piezoelectricity."]}, "run_times": {"this_property": ["r²SCAN DFPT Γ-point phonons, permittivity and Born charges with their ground state (34 atoms, 3×3×3 k-mesh, further k-points of its own for the field's response): 3.3 min on 16 vCPUs (Intel Xeon)."]}}